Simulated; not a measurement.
{"compound": "Co(C15H23Si2)2", "formula": "C30H46CoSi4", "g_per_mol": 578.0, "ligands_with_charges_guessed_from_their_bond_lengths": {"C15H23Si2": "C[Si](C)(C)c1cc([Si](C)(C)C)[c-]2ccccc12, bound by 5 C"}, "crystal": "The start is a measured structure (at 150 K, Fernando Hung-Low and Christopher A. Bradley, 2013, doi:10.1021/ic302320w; COD 4333984). As it's used here, it's in P2_1/c and is made of molecules, with 4 C30H46CoSi4 in a primitive cell.", "method": "Plane-wave PAW DFT in VASP 6.6.1, at 520 eV, without spin–orbit coupling. rev-vdW-DF2 relaxed the crystal, with its cell and in its starting symmetry unless a mode at Γ proved clearly unstable, and the free molecule. r²SCAN-D4, r²SCAN+rVV10 and, in all but the dearest crystals, PBE0-D4 are single points on those structures. The compound is taken to stay this crystal and to evaporate whole: melting, other crystal forms, the loss of a ligand and decomposition weren't calculated, so a value doesn't show that it can be sublimed. Each molecule is in a cube that keeps it over 9 Å from its images, with a dipole correction. The crystal's k-mesh is 2×1×1 for its energies, in a primitive cell of 9.5×15.4×21.3 Å, and repeats over at least 10.5 Å for its relaxation. PBE0's exact exchange is cut off at 7 Å in both phases. No larger or smaller molecule was tried in the vapour. Its vibrations weren't calculated, so it has no vapour pressure, and the crystal's stability is untested.", "known_errors": ["In a check against measurements, rev-vdW-DF2 met our marks for enthalpies and temperatures, but missed our mark for changes between like compounds. They're mostly halides, carbonyls, cyclopentadienyls and β-diketonates, with no amide or alkoxide. Some vibrations, single points and gases' shapes were redone after its first scores.", "On 69 measured crystals the enthalpy's mean error was 13% in rev-vdW-DF2, 13% in r²SCAN-D4, 19% in r²SCAN+rVV10 and 11% in PBE0-D4, with biases of +8%, +3%, +17% and +3%. Part of that is the measurements', as two of one compound differ by 13% on average, in the 39 that have several. In rev-vdW-DF2 the change between 92 like pairs was off by 14 kJ/mol (81% of its mean size), with the right sign in 40 of the 53 changes of 10 kJ/mol or more.", "On 29, the kelvins at which a measured pressure is reached were off by 8%, 12%, 8% and 12%, in that order of methods, and the pressures by a mean 1.0, 1.6, 1.0 and 1.7 powers of ten. For the 16 metal-organics, hypothetical packings included, log10 of the calculated pressure over the measured one averaged +1.2, +1.9, +0.1 and +2.4, and 9 M(acac)3's entropies of sublimation were 12 to 20% too high, which r²SCAN+rVV10's high enthalpies offset.", "Hypothetical packings were off by 24% in 25 enthalpies and 15% in 6 temperatures, in rev-vdW-DF2. The worst temperature, ZrBr4's, was off by -44%.", "A second DFT program, our DFT code, repeated 44 early crystals' static energies on the same structures. It differed by a mean 1.5% in r²SCAN+rVV10, but was always lower in rev-vdW-DF2: by 4 to 7% for compounds with carbon, and by up to 18% for halides.", "In small crystals, 680 eV (six tested) or finer grids (five) moved the static energies by 0.6% at most. Another 3 Å on the least vacuum and the mesh's least repeat (eleven) moved them by up to 0.3%, or 2% in SbI3. A larger cell for the vibrations moved six crystals' entropies by up to 1.6%, and their lowest optical modes by up to 7%, but in 39 whose first cell had forces of over 0.04 eV/Å it moved the entropy by up to 6%, and in 17 of those a low mode by 10 to 58%. ", "For a random 30 early molecules of over 35 atoms, a longer search of the gas's shapes, from another seed, gained at most 0.6 kJ/mol (0.3% of the static energy). "], "spin": {"net_unpaired_electrons": "1", "about": "The lowest that was found in r²SCAN, for the molecule in its starting shape. It's held in both phases, with the crystal's molecules parallel.", "others_in_kJ_per_mol_above_it": {"3": 79, "5": 389}}, "sublimation": [{"change": "Co(C15H23Si2)2, crystal → Co(C15H23Si2)2, gas", "static_energy_kJ_per_mol": {"rev-vdW-DF2": 160.3, "r²SCAN-D4": 142.2, "r²SCAN+rVV10": 163.0, "PBE0-D4": 140.7, "range": "22.3 kJ/mol, 15% of their mean size"}, "enthalpy_at_298_K_kJ_per_mol_guessed_as_2RT_less": {"rev-vdW-DF2": 155.3, "r²SCAN-D4": 137.3, "r²SCAN+rVV10": 158.0, "PBE0-D4": 135.8, "range": "22.2 kJ/mol, 15% of their mean size"}}], "parts_of_the_first_static_energy_kJ_per_mol": {"parting_the_rigid_molecules_in_rev-vdW-DF2": 168.1, "their_relaxing_in_the_gas_in_rev-vdW-DF2": -7.8, "the_D4_term_of_r²SCAN-D4": 106.7, "the_D4_term_of_PBE0-D4": 167.2}, "in_rev-vdW-DF2": {"mean_bonds_Å": {"measured": {"Co–C": 2.15}, "relaxed_crystal": {"Co–C": 2.125}, "gas": {"Co–C": 2.118}}, "crystal": {"density_g_per_cm3": 1.229, "short_contacts_between_molecules_Å": {"H···H": 2.13, "C···H": 2.79, "C···C": 3.49}, "space_group": "P2_1/c", "hall_symbol": "-P 2ybc", "cell_Å_and_degrees": [9.525, 21.286, 17.814, 90.0, 120.151, 90.0], "fractional_sites": "Co 0.4157 0.8428 0.7911; Si 0.3849 0.9268 0.6047; Si 0.7717 0.7382 0.8618; Si 0.0924 0.9557 0.7585; Si 0.1936 0.6930 0.7252; C 0.7104 0.9952 0.9165; C 0.8000 0.9474 0.9769; C 0.4863 0.8535 0.0311; C 0.5082 0.7881 0.0263; C 0.6035 0.9815 0.8298; C 0.7835 0.8850 0.9510; C 0.3902 0.8881 0.9566; C 0.4371 0.7566 0.9477; C 0.2000 0.8792 0.5305; C 0.5304 0.9232 0.5620; C 0.3299 0.0113 0.6080; C 0.6906 0.6719 0.7813; C 0.7963 0.7087 0.9675; C 0.9740 0.7644 0.8773; C 0.9462 0.9452 0.7995; C 0.9707 0.9647 0.6369; C 0.2212 0.0270 0.8093; C 0.9707 0.6836 0.6864; C 0.2214 0.6903 0.6280; C 0.3048 0.6269 0.8032; C 0.5363 0.8244 0.7266; C 0.1702 0.8272 0.7312; C 0.5857 0.9184 0.8011; C 0.6782 0.8698 0.8630; C 0.3141 0.8573 0.8754; C 0.3400 0.7908 0.8702; C 0.4924 0.8898 0.7150; C 0.6407 0.8099 0.8173; C 0.2120 0.8810 0.7876; C 0.2515 0.7718 0.7789; H 0.7277 0.0440 0.9384; H 0.8852 0.9601 0.0444; H 0.5458 0.8768 0.0942; H 0.5840 0.7619 0.0863; H 0.5380 0.0193 0.7839; H 0.8537 0.8482 0.9978; H 0.3746 0.9387 0.9607; H 0.4550 0.7062 0.9454; H 0.2306 0.8290 0.5329; H 0.1466 0.8951 0.4626; H 0.1059 0.8836 0.5489; H 0.6383 0.9524 0.6019; H 0.4739 0.9399 0.4944; H 0.5728 0.8746 0.5642; H 0.2721 0.0183 0.6476; H 0.2456 0.0285 0.5419; H 0.4391 0.0411 0.6353; H 0.5701 0.6561 0.7680; H 0.7734 0.6313 0.8078; H 0.6816 0.6846 0.7192; H 0.9093 0.6812 0.0015; H 0.6953 0.6775 0.9564; H 0.8018 0.7468 0.0106; H 0.9600 0.7829 0.8160; H 0.0622 0.7254 0.8989; H 0.0279 0.8022 0.9260; H 0.8629 0.9056 0.7666; H 0.8710 0.9875 0.7881; H 0.0097 0.9354 0.8698; H 0.0462 0.9721 0.6070; H 0.8891 0.0056 0.6204; H 0.8936 0.9231 0.6063; H 0.2782 0.0268 0.8806; H 0.1460 0.0697 0.7854; H 0.3190 0.0308 0.7938; H 0.9513 0.6783 0.7421; H 0.9179 0.6423 0.6441; H 0.9017 0.7253 0.6497; H 0.1574 0.7299 0.5839; H 0.1703 0.6465 0.5909; H 0.3495 0.6929 0.6452; H 0.4376 0.6328 0.8374; H 0.2754 0.5818 0.7679; H 0.2677 0.6234 0.8526; H 0.4934 0.7901 0.6740; H 0.0880 0.8286 0.6611"}, "gas": {"Co(C15H23Si2)2": {"search": "The learned potential OrbMol-v2 relaxed 40 shaken starts, with any groups turned, and no other isomer tried. DFT relaxed the shape that it has in the crystal's start, and the potential's lowest. They ended within 0.3 kJ/mol.", "ligand_atoms_at_bonding_distance": "Co has 10 C", "dipole_D_in_r²SCAN": 0.83, "structure_Å": "Co 0.001 0.000 0.001; Si 0.303 -1.767 -3.177; Si -2.128 -2.309 2.027; Si 2.434 2.274 -1.695; Si -2.986 2.078 0.272; C 3.408 -1.940 0.821; C 2.771 -2.028 2.079; C 2.039 1.470 3.130; C 0.729 1.461 3.659; C 2.679 -1.806 -0.351; C 1.389 -1.985 2.183; C 2.255 1.563 1.763; C -0.385 1.540 2.836; C -0.933 -0.573 -3.947; C -0.231 -3.529 -3.581; C 2.021 -1.507 -3.899; C -3.832 -2.177 1.238; C -2.110 -1.442 3.696; C -1.745 -4.134 2.310; C 2.875 4.003 -1.086; C 1.783 2.414 -3.456; C 3.995 1.224 -1.656; C -3.154 3.921 -0.085; C -3.771 1.118 -1.146; C -3.875 1.722 1.891; C -1.016 -1.659 -0.618; C -0.350 1.817 -0.861; C 1.267 -1.754 -0.282; C 0.618 -1.855 1.008; C 1.143 1.651 0.899; C -0.201 1.630 1.436; C 0.237 -1.605 -1.313; C -0.820 -1.735 0.808; C 1.054 1.708 -0.554; C -1.151 1.711 0.324; H 4.498 -1.991 0.771; H 3.380 -2.131 2.980; H 2.891 1.404 3.810; H 0.592 1.401 4.741; H 3.188 -1.750 -1.314; H 0.905 -2.045 3.160; H 3.271 1.561 1.362; H -1.388 1.541 3.263; H -1.940 -0.718 -3.523; H -1.004 -0.736 -5.035; H -0.650 0.477 -3.780; H 0.440 -4.262 -3.106; H -0.219 -3.712 -4.668; H -1.252 -3.727 -3.215; H 2.461 -0.536 -3.633; H 1.968 -1.558 -5.000; H 2.713 -2.298 -3.568; H -4.108 -1.144 0.981; H -4.597 -2.562 1.931; H -3.887 -2.781 0.318; H -2.776 -1.983 4.390; H -2.461 -0.403 3.637; H -1.103 -1.425 4.141; H -1.754 -4.688 1.358; H -2.490 -4.595 2.979; H -0.751 -4.268 2.764; H 1.992 4.661 -1.100; H 3.651 4.460 -1.722; H 3.254 3.978 -0.052; H 1.443 1.453 -3.867; H 2.576 2.797 -4.119; H 0.941 3.123 -3.508; H 4.348 1.049 -0.628; H 4.796 1.749 -2.202; H 3.856 0.241 -2.127; H -2.663 4.520 0.699; H -4.212 4.226 -0.131; H -2.684 4.183 -1.047; H -3.249 1.320 -2.096; H -4.825 1.411 -1.277; H -3.740 0.032 -0.974; H -3.752 0.685 2.234; H -4.955 1.904 1.764; H -3.523 2.392 2.691; H -1.994 -1.629 -1.102; H -0.750 1.947 -1.868"}}}, "run_times": ["r²SCAN single point on a molecule, to choose its spin, in VASP, 3 runs (81 atoms): 148 to 567 s each on 32 vCPUs (AMD EPYC).", "rev-vdW-DF2 relaxation of a crystal and its cell in VASP, 3 runs (324 atoms): 6,923 to 11,470 s each on 32 vCPUs (AMD EPYC, Intel Xeon).", "single points on a crystal, up to r²SCAN+rVV10, in VASP (324 atoms): 4,752 s on 32 vCPUs (AMD EPYC).", "single points on a crystal, up to PBE0, in VASP (324 atoms): 38,844 s on 32 vCPUs (AMD EPYC).", "rev-vdW-DF2 single point on a molecule in its crystal's shape, in VASP (81 atoms): 671 s on 32 vCPUs (AMD EPYC).", "a search of a molecule's shapes, with the learned potential OrbMol-v2 (81 atoms): 588 s on 8 vCPUs (AMD EPYC).", "rev-vdW-DF2 relaxation of a molecule in VASP, 2 runs (81 atoms): 1,408 to 2,065 s each on 32 vCPUs (AMD EPYC).", "single points on a molecule, up to r²SCAN+rVV10, in VASP (81 atoms): 1,160 s on 32 vCPUs (Intel Xeon).", "single points on a molecule, up to PBE0, in VASP (81 atoms): 3,064 s on 32 vCPUs (Intel Xeon)."]}